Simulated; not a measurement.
{"formula": "Hf4FeCo3", "space_group": "I4/mmm", "property": "orbital make-up of the electronic states", "method": {"name": "r²SCAN, with Löwdin's projections of the states", "program": "our DFT code", "known_error": "In our tests on 61 crystals, our DFT code and VASP agreed within 0.05 eV on a centre and 1 point on a share nine times in ten, but another choice of orbitals often changes a share by 10 to 60% of itself, and typically moves a centre by 0.1 eV, or by 0.3 for an early metal's d and 0.7 for a metal's p."}, "notes": ["Our DFT code projects the states on free atoms' orbitals, made orthogonal by Löwdin's method, and our own script averages over energy, so counts and shares are approximate.", "A shell's centre is the mean energy of the middle 80% of its filled states, over all its element's atoms, and its marks are the means around their 10% and 90% points. Its count includes its share of the bonds, so a formally empty shell has one too.", "Energies are from the Fermi level, and states are counted down to −12 eV, or −17 for Hf 5d. A shell may have gaps between its marks, so its centre is a mean and needn't be a level. Weight in a distant band can pull a mark far out, and the centre too.", "Densities of states are of both spins, and are converged to about 5%, except beside narrow peaks and in dips. Those at the Fermi level are averaged over about 0.1 eV, so beside a steep edge they take in its tail.", "The rest of the states lies in shells that aren't named, such as most elements' outer s, or in no orbital, as between the atoms. Most metals' empty p shells aren't projected on, so their neighbours' counts and shares take in part of that weight.", "These states are calculated without spin–orbit coupling, which would split Hf 5d.", "The remaining notes are on the crystal's structure and ground state.", "r²SCAN puts the magnetic metals Cr, Fe and Co too low in energy beside many of their compounds, so one that has been made can seem unstable, most of all where that element is among its competing phases.", "r²SCAN can give a metal moments that are too large, or that the real one lacks, and can choose the wrong order."], "values": {"filled_shells": {"Hf 5d": {"electrons_per_atom": 3.2, "centre_eV": -2.52, "lower_mark_eV": -4.4, "upper_mark_eV": -0.8}, "Fe 3d": {"electrons_per_atom": 6.9, "centre_eV": -1.63, "lower_mark_eV": -3.1, "upper_mark_eV": -0.7}, "Co 3d": {"electrons_per_atom": 7.8, "centre_eV": -2.4, "lower_mark_eV": -3.8, "upper_mark_eV": -1.2}}, "states_at_the_fermi_level_per_eV_per_atom": 0.42, "mean_states_per_eV_per_atom_in_ranges_from_the_fermi_level": {"−1.5 to 0 eV": 0.92, "−0.3 to 0 eV": 0.4, "0 to 0.3 eV": 0.43, "0 to 1.5 eV": 0.72}, "shares_at_the_fermi_level_percent": {"Hf 5d": 50, "Co 3d": 16, "Fe 3d": 10, "the rest": 24}, "states_at_the_fermi_level_per_eV_per_atom_of_its_element": {"Hf 5d": 0.42, "Fe 3d": 0.35, "Co 3d": 0.18}}, "structure": {"cell": {"a": 4.473, "c": 12.644}, "sites": [["Hf", "8g", 0, 0.5, 0.1241], ["Fe", "2a", 0, 0, 0], ["Co", "2b", 0, 0, 0.5], ["Co", "4e", 0, 0, 0.2506]], "relaxed_in": "r²SCAN", "starting_structure": "a calculated one from the Alexandria database"}, "ground_state": {"method": "r²SCAN", "program": "our DFT code", "energy_above_hull_meV_per_atom": 7, "magnetic_order": "ferromagnetic"}, "notes_on_the_results": {"notes": ["Within 1.5 eV of the Fermi level the density of states, per eV and atom and averaged over about 0.1 eV, is highest (1.97) at the lower end of that range. Within 1.5 eV of the Fermi level it is lowest (0.39) at −0.05 eV."]}, "run_times": {"this_property": ["Our DFT code, r²SCAN single point with density of states (8 atoms, 9×9×9 k-mesh, 16×16×16 k-mesh for the density of states, spin-polarised): 47 s on 16 vCPUs (AMD EPYC)."]}}